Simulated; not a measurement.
{"formula": "Sr2Au5Zn5", "space_group": "Pmmm", "property": "optical response and colour of a metal", "method": {"name": "r²SCAN", "program": "dft", "known_error": "In our tests on 21 metals, its reflectance near 633 nm missed the measured one by 4 percentage points in the median, but by 19 to 28 in copper, TiN and AuAl₂, and in an earlier test by 38 in VN."}, "notes": ["The spectrum is that of independent particles, without local fields or spin–orbit coupling. The free electrons' damping isn't calculated, but taken as 0.1 eV. The transitions between bands are smeared by 0.1 eV, and their lifetimes, which would smooth peaks and dips, are left out.", "A reflectance is a flat surface's at normal incidence, and the colour is that of its mirror reflection in daylight. They and ε are means over polarisations. The film is free-standing and has that mean ε, and the sunlight is AM1.5G. The sphere is far smaller than the wavelength, and a value for a range is a mean over photon energy.", "r²SCAN puts the filled d bands of Au too high, so any transitions from them begin too low, in a true metal by some tenths of an eV.", "The lowest plasmon is taken as the first energy at which ε₁ rises through zero with an ε₂ under 2, or under 5 if that zero is sharp. The strongest peak of energy loss can lie far higher. Over 8 eV ε₁ often grazes zero, so the plasmon can be many eV wide, and another zero could have counted. Its energy hasn't been tested against measurement."], "values": {"unscreened_plasma_energy_of_free_electrons_eV": 6.12, "least_unscreened_plasma_energy_over_polarisations_eV": 4.98, "polarisation_of_plasmon_and_onset": "along a", "lowest_plasmon_eV": 8.32, "interband_onset_eV": null, "reflectance_percent": {"450 nm": 65, "550 nm": 72, "633 nm": 74, "650 nm": 75}, "permittivity_at_633_nm": {"ε1": -13, "ε2": 10}, "interband_ε2": {"0.5 eV": 97, "0.75 eV": 44, "1 eV": 27, "1.25 eV": 15, "1.5 eV": 13, "2 eV": 9.6, "3 eV": 4.4, "5 eV": 5.4}, "plasmonic_quality_−ε1/ε2_at_633_nm": 1.3, "colour_CIELAB": {"L*": 88, "a*": -1, "b*": 5, "C*": 5}, "sunlight_absorbed_by_an_opaque_piece_percent": 23, "daylight_through_a_10_nm_film_percent": 37, "width_of_hyperbolic_range_eV": 0.0, "absorption_of_a_small_sphere_in_water_um2_per_um3": {"400 to 700 nm": 28, "700 to 1350 nm": 3.2}, "mean_interband_ε2_from_800_to_2500_nm": 33}, "structure": {"cell": {"a": 4.36, "b": 5.491, "c": 9.885}, "sites": [["Sr", "1a", 0, 0, 0], ["Sr", "1g", 0, 0.5, 0.5], ["Au", "1d", 0.5, 0, 0.5], ["Au", "2q", 0, 0, 0.3169], ["Au", "2r", 0, 0.5, 0.1671], ["Zn", "1f", 0.5, 0.5, 0], ["Zn", "4v", 0.5, 0.2501, 0.2481]], "relaxed_in": "r²SCAN", "starting_structure": "a calculated one from the Alexandria database"}, "ground_state": {"method": "r²SCAN", "program": "dft", "energy_above_hull_meV_per_atom": 39, "magnetic_order": "none"}, "notes_on_the_results": {"notes": ["The free electrons' plasma energy is 6.12 eV (7.8 along a, 5.2 along b and 5.0 along c). The plasmon is given for light polarised along a, where the crystal conducts best. That polarisation's ε₁ first rises through zero at 4.58 eV, but with an ε₂ of 4.1 that is too damped to count as a plasmon. With such a loss a zero counts only if its width is under a fifth of its energy, and this one's width is 4.56 eV. The lowest zero that is sharp, or has little loss, is the plasmon at 8.32 eV.", "Up to 8 eV, the mean ε₂ of the transitions between bands has a local peak of 5.7 at 4.8 eV. For light polarised along a, the ε₂ of the transitions between bands is already over 1 at 0.3 eV, the lowest energy that is looked at, so no onset is given. A clear window, in which it stays under 1 just above the plasmon, is looked for only where the plasmon lies under 5 eV.", "At 633 nm, by axis, ε is −18 + 6.3i along a, −9.2 + 12i along b and −12 + 12i along c. Depending on the polarisation, it reflects 86% along a, 65% along b and 71% along c, a contrast of 22 points by the unrounded values.", "Between 0.5 and 5 eV, a small sphere of it in water absorbs with its most prominent peak at 3.72 eV, where its cross-section for each volume is 83 μm² per μm³ and ε is −3.3 + 3.5i for the polarisation that absorbs most. The sphere's plasmon needs ε₁ near −3.5 and a small ε₂.", "From 3.95 eV to 5.20 eV, ε₁ is negative for one polarisation and positive for another, and that is the widest of several such stretches. But to count as hyperbolic it has to be larger in size than ε₂ in both, and no such range is 0.05 eV wide. Within that stretch it comes nearest at 4.27 eV, where ε is −1.1 + 3.2i along a, 1.5 + 4.4i along b and 0.13 + 5.2i along c."]}, "run_times": {"this_property": ["r²SCAN single point with independent-particle optics (12 atoms, 252 k-points, 126-point k-mesh for the optics, 169 bands, k·p interpolation between the k-points): 1.8 min on 4 vCPUs (AMD EPYC)."]}}